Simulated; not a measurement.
{"formula": "HfCuSiP", "space_group": "P4/nmm", "property": "electric field gradients and quadrupole couplings", "method": {"name": "r²SCAN", "program": "dft", "known_error": "In our tests on 74 crystals, 83 quadrupole couplings of various elements lay typically 10% from the measured ones, and within 25% four times in five, though small ones can be far off."}, "notes": ["The gradients are for atoms at rest. Vzz is the tensor's principal value of largest size. A coupling is the size of eQVzz/h, for the isotope's tabulated quadrupole moment Q (Stone, IAEA, INDC(NDS)-0833, 2021).", "Spin–orbit coupling is left out, which can move the gradients at and beside Hf. In our tests it moved some heavy elements' by next to nothing, and Bi's in Bi₂Se₃ by over half."], "caution": "Some of these results are doubtful; see the notes after them.", "values": {"sites": {"Hf": {"Vzz_1e21_V_per_m2": 5.59, "asymmetry": 0.0, "isotope": "177Hf", "quadrupole_coupling_size_MHz": 456, "highest_NQR_line_MHz": 97.7}, "Cu": {"Vzz_1e21_V_per_m2": 1.55, "asymmetry": 0.0, "Vzz_axis": "along c", "isotope": "63Cu", "quadrupole_coupling_size_MHz": 8.25, "highest_NQR_line_MHz": 4.12}, "Si": {"Vzz_1e21_V_per_m2": -4.88, "asymmetry": 0.0}, "P": {"Vzz_1e21_V_per_m2": 4.15, "asymmetry": 0.0}}}, "structure": {"origin_choice": 2, "cell": {"a": 3.55, "c": 9.45}, "sites": [["Hf", "2c", 0.25, 0.25, 0.2735], ["Cu", "2a", 0.75, 0.25, 0], ["Si", "2b", 0.75, 0.25, 0.5], ["P", "2c", 0.25, 0.25, 0.8272]], "relaxed_in": "r²SCAN", "starting_structure": "a calculated one from the Alexandria database"}, "ground_state": {"method": "r²SCAN", "program": "dft", "energy_above_hull_meV_per_atom": 35, "magnetic_order": "none"}, "notes_on_the_results": {"notes": ["At Cu, a coarser mesh of k-points changes the gradient by 5%.", "By Löwdin's projections, Cu's d orbitals hold 9.73 electrons, and dxy + dx²−y² − (dxz + dyz)/2 − dz² is +0.03, with z along the axis of Vzz. These counts move charge from anions to cations, so they compare only between sites with like neighbours, and to about 0.03 electron. A positive imbalance makes Vzz more positive, but uneven p orbitals, which aren't counted, often outweigh it.", "At Hf, Si and P, a coarser mesh of k-points may change the gradient by up to a quarter, or by 0.04 × 10²¹ V/m² where it is small."]}, "run_times": {"this_property": ["r²SCAN single point with electric field gradients (8 atoms, 3,072 k-points): 15 s on 16 vCPUs (AMD EPYC).", "r²SCAN single point with electric field gradients (8 atoms, 1,568 k-points): 27 s on 4 vCPUs (Intel Xeon).", "r²SCAN single point (8 atoms, 726 k-points): 20 s on 4 vCPUs (AMD EPYC).", "Together these used 7.1 vCPU-minutes."]}}